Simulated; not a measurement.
{"formula": "CuAuIn2Te4", "space_group": "I-4", "property": "spin–orbit splittings at the band edges", "method": {"name": "r²SCAN with spin–orbit coupling", "program": "dft", "known_error": "In our tests on 11 semiconductors with no atom heavier than tellurium, r²SCAN's split-off energies were typically 5% under the measured ones (in Carrier and Wei, arXiv:cond-mat/0403409), while its gaps are usually too narrow, and its spin splittings have had only one test against measurement (Sakano et al., arXiv:1205.3005)."}, "notes": ["The bands, and so the gap, were made self-consistent with spin–orbit coupling, with no atom moved.", "The remaining notes are on the crystal's structure and ground state.", "r²SCAN+rVV10 puts Cu's and Ag's filled d levels too high, so such a compound's gap is typically 0.6 to 1.1 eV too narrow, and can close."], "structure": {"cell": {"a": 6.293, "c": 12.62}, "sites": [["Cu", "2a", 0, 0, 0], ["Au", "2c", 0, 0.5, 0.25], ["In", "2b", 0, 0, 0.5], ["In", "2d", 0, 0.5, 0.75], ["Te", "8g", 0.2267, 0.2386, 0.1202]], "relaxed_in": "r²SCAN+rVV10", "starting_structure": "a calculated one from the Open Quantum Materials Database"}, "values": {"r²SCAN_gap_without_the_coupling_eV": 0.11, "r²SCAN_gap_with_the_coupling_eV": 0.0}, "ground_state": {"method": "r²SCAN+rVV10", "program": "dft", "energy_above_hull_meV_per_atom": 25, "magnetic_order": "none"}, "notes_on_the_results": {"notes": ["With the coupling any gap is under 0.05 eV in this functional, so there are no band edges to tell of.", "HSE06 with the coupling keeps a gap, of 0.32 eV."]}, "run_times": {"this_property": ["r²SCAN single point, 2 runs (8 atoms): 9 s (36 k-points) and 14 s (144 k-points) on 4 vCPUs (AMD EPYC).", "r²SCAN single point with band energies, 3 runs (8 atoms, 5×5×5 k-mesh): from 11 s (bands at 3 k-points) to 31 s (bands at 80 k-points) on 4 vCPUs (AMD EPYC), summing to 58 s.", "r²SCAN+SOC single point with band energies (8 atoms, 75 k-points, with a search for the band edges over many further k-points): 89 s on 16 vCPUs (AMD EPYC).", "Together these used 29 vCPU-minutes."]}}